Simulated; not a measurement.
{"title": "A matched pair for the selective deposition of SiO₂: SiH₂(NEt₂)₂, with aniline as the inhibitor, on Cu(111) and on SiO₂", "precursor": "SiH₂(NEt₂)₂ [bis(diethylamino)silane]", "inhibitor": "aniline", "co-reactant": "H₂O [water]", "series": ["Selective deposition: SiH₂(NEt₂)₂ [bis(diethylamino)silane], after aniline, on two surfaces. The first is each member in turn, and the second is amorphous SiO₂ with 4.1 OH per nm²", "Selective deposition: each precursor, after aniline, on two surfaces. The first is bare Cu(111), and the second is amorphous SiO₂ with 4.1 OH per nm²"], "method": "Plane-wave PAW DFT, on periodic slabs. Learned potentials quenched any glass and proposed the poses and paths, and r²SCAN+rVV10 refined the lowest, so it gives the structures, bond lengths and charges. The other functionals' energies are single points on those structures, with hybrids only where the slab has a gap. A lower pose or path may exist, and only a few sorts of first reaction were searched. On a layer those were up to three sorts at what is left of the surface, and one attack on the inhibitor.", "known_errors": "Such calculations failed our test of whether they predict a measured selectivity. A kinetic rule, which we fixed beforehand, turned their energies into a call of growth on one surface, on the other, or with no selectivity. It was right for 22 of 50 published cases (44%), where always saying “no selectivity” is right for 25. Of the 25 selective cases it got 6 and had 3 backwards, and it called 9 of the other 25 selective. Where all the functionals agreed it was right for 19 of 38. On 24 further cases it got 11, as does that same guess. This tests the slabs, the energies and that rule together, and says nothing of any one energy's accuracy. The simpler comparisons of rates that are given here weren't tested themselves, and neither they nor the methods' agreement should be read as a forecast of whether or where a film grows. Each surface is one small, ideal patch, which is taken to stay as it is. A rate is that of the most reactive site that was found, however scarce, so a face with few such sites can seem as reactive as one with many. Steps, grain boundaries, dirt, later reactions, the precursor's decomposition in the gas and the growth of nuclei are left out, so a ratio of first steps' rates isn't a film's selectivity. This method's transition states missed our check against measurements: r²SCAN+rVV10 put 18 of 19, mostly of small molecules on silicon and metals, lower against the gas than experiments do, and was off by 0.38 eV on average (76% of their mean size, or 3.7 decades in a rate at 250 °C), and rev-vdW-DF2 by 0.30 eV (59%). A second check judged r²SCAN+rVV10's mean errors by pass marks that we fixed beforehand. Its measurements are mostly of small molecules, and its desorptions mostly of weakly bound ones, near 200 K. The 55 free-energy barriers to desorption from metals were 22% off, mostly too high, which passes, but is no better than guessing one value for all (rev-vdW-DF2 was 30% off, mostly too low, and misses). Without Au and Ag r²SCAN+rVV10's error is 32%, which would miss. The 31 on bare oxides and graphite were 18% off, which passes (rev-vdW-DF2 was 29% off, and misses). The 20 prefactors of desorption were 1.5 decades off, mostly too high, which only just passes, but is no better than guessing one value for all. The 16 free-energy barriers to a first reaction on metals were 26% off, mostly too low, which misses (rev-vdW-DF2 was 26% off, mostly too low, and misses). The 14 free-energy barriers to a layer's decomposition on metals were 51% off, mostly too high, which misses, and is no better than guessing one value for all (rev-vdW-DF2 was 50% off, and misses). The worst was four times too high, in a perfect layer that left its fragments no free site, and 3 more layers gave no value. The 10 chances that a precursor reacts at a collision were 4.2 decades off, too high in 8, which misses, and is no better than guessing one value for all (rev-vdW-DF2 was 4.0 decades off, too high in 8, and misses). About half of those references are our estimates from the dose that saturates a face, whereas the calculation is for its best site. The 12 chances that H₂ or CH₄ reacts at a collision with a metal were 1.6 decades off, too high in 12, which passes (rev-vdW-DF2 was 1.0 decades off, too high in 10, and passes). The 43 full layers' densities were 27% off, which misses. On metals the outcome was right for 42 of 43 molecules that react on heating, and 18 of 27 that leave whole, which misses. Another 5 of its slowest cases hadn't ended. No rate was checked for a precursor of Mo, Ru or Hf, on a native oxide, or for any precursor on a layer. The SiO₂ slab isn't in its lowest form. The values here count from the slab as it was prepared, unless they say otherwise.", "definitions": "Energies are electronic ones, in eV, with no zero-point term. A binding energy, a top and a reaction energy count from the surface and the molecule apart, and are negative where they lie lower. A reaction's top is its highest saddle, or what stands in for one, and its products may lie higher still. Its barrier is that top above the whole molecule's bound state, as it's given. No barrier was searched between that state and the gas or a path's start, so the desorption barrier is taken as the binding's size. A reaction's values are those of the site where its path was followed, and its product may lie lower at another. A table of the fastest reaction's rates takes each method's own fastest at each temperature. But on a layer each reaction's way in from the gas was followed too, and gives the top where it's the harder step. A layer's loss counts from the intact layer, with any co-reactant apart. It's that of one of the better-held molecules, so a weaker one may go sooner, and the last ones later. A method that has no value for it is given r²SCAN+rVV10's in the fates. Those and the uptakes are a freshly dosed layer's, before any co-reactant. A star marks what is bound to the surface, and ·H a molecule or ligand that has taken up a hydrogen.", "rates": {"about": "Rates are by transition-state theory, from each named method's energies on r²SCAN+rVV10's structures, with a value for each temperature. The spread is the range of the methods' logarithms. rev-vdW-DF2 and optB88-vdW are close kin, so their agreement shows little. Gases are ideal, with their translation, rigid rotation, symmetry number and spin. Calculated vibrations are r²SCAN+rVV10's harmonic ones, of the whole molecule and of the surface's light atoms that it engages. A small imaginary one counts as real, and any under 50 cm⁻¹ is raised to that. Estimated vibrations come from a rule of ours, which turns a gas's rigid motions into soft vibrations and is fitted to calculated ones, so their prefactors are only typical ones. On 919 calculated states, most of them outside that fit, it misses the free energy's thermal part by 12% on average (about 13-fold in a rate at 280 °C), and by far more with bulky ligands, so it's shifted to match a like calculated state where there is one. For a bulky precursor that is bonded or reacting on an insulator's layer, that shift instead comes from fits of ours to how tightly its structure is held, made on about 4,000 calculated states. With each face left out in turn, they miss those states' thermal part by 5% on average (about threefold in a rate at 250 °C). They're less sure in the most crowded states, and at a top that is no saddle. On a conductor's layer the same fits are used, and are less sure, since they were made on insulators. They're corrected there by half of their mean miss on the clean face, for that precursor or else for others. Every site is taken to cover 0.2 nm², to match the calculated one, to ignore its neighbours and to trap each molecule that strikes it while it's empty. Desorption follows from that by detailed balance. “At once” marks a constant over kT/h, about 10¹³ s⁻¹, where this theory fails and no spread is given. A reaction's rate is how fast an unreacted site is converted for good, if that were its only reaction. A product can fall back until its by-product leaves, or until a further step uses it up, which is assumed to take a second. Only the time that a site spends unreacted is counted, so a rate can exceed that step's. A layer's group that leaves as a molecule counts as lost only once it's in the gas. An H atom that splits off an arriving molecule on a metal is assumed not to return. The rate includes the wait for a molecule, so it can't exceed the collisions, and methods that all reach that limit may still differ on the barrier. Tunnelling, other conformers and a weakly bound molecule's free gliding are left out, so the spread isn't the whole error. These are single steps on an ideal face, and not rates of growth.", "celsius": [150, 250, 350], "pressures_Pa": {"precursor": 10, "inhibitor": 100, "co-reactant": 100}}, "surfaces": {"Cu(111)": {"is": "bare Cu(111)", "work_function_eV": {"r²SCAN+rVV10": 4.94}}, "SiO₂": {"is": "amorphous SiO₂ with 4.1 OH per nm²", "note": "This is one patch of 1.5 nm² of one glass, whose sites differ from each other and from other patches'. It has strained small rings, and hollows about 5 Å deep.", "its_form_here": "These are the values of another form of the surface, 0.02 eV below the prepared one in r²SCAN+rVV10, to which it relaxed once a molecule was taken off.", "slab's_band_edges_from_the_vacuum_eV": {"r²SCAN+rVV10": {"highest_filled": -7.94, "lowest_empty": -1.73}, "HSE06-D3(BJ)": {"highest_filled": -8.88, "lowest_empty": -1.54}}}}, "precursor_on_the_clean_surfaces": {"Cu(111)": {"cell": "1.48 nm², 108 atoms before the gas, 3×3 k-points and 510 eV", "whole_molecule": {"held_by": "2 bonds between its Si and the face's Cu, 2 bonds between its H and the face's Cu and 1 bond between its N and the face's Cu", "shortest_distances_Å": {"its Si to the face's Cu": 2.33, "its H to the face's Cu": 1.62, "its N to the face's Cu": 2.26}, "its_most_stretched_bond": "Si–H, by 11%", "bader_charge_of_the_bound_molecule_e": -0.02, "binding_energy_eV": {"r²SCAN+rVV10": -1.79, "rev-vdW-DF2": -1.2, "optB88-vdW": -1.2, "spread": "0.59 eV (33%)"}, "vibrations": "calculated", "desorption": {"log10_prefactor_per_second_at_250_C": 20.0, "log10_rate_constant_per_second": {"r²SCAN+rVV10": [-1.1, 3.0, 5.7], "rev-vdW-DF2": [6.0, 8.7, 10.5], "optB88-vdW": [6.0, 8.7, 10.5], "spread": [7.1, 5.7, 4.8]}}}, "fastest_reaction_by_r²SCAN+rVV10_at_250_C": {"equation": "SiH₂(NEt₂)₂ → SiH(NEt₂)₂* + H*", "doubts": ["Some of these results are doubtful; see the notes after them."], "sort": "scission of its Si–H bond", "lengths_at_its_top_Å": {"Si–H, parting": 1.99}, "bader_charge_of_the_gas's_atoms_at_its_end_e": -0.23, "reaction_energy_eV": {"r²SCAN+rVV10": -2.11, "rev-vdW-DF2": -1.47, "optB88-vdW": -1.47, "spread": "0.64 eV (30%)"}, "vibrations": "calculated", "log10_prefactor_per_second_at_250_C": 13.4, "notes_on_the_results": {"doubts": ["By r²SCAN+rVV10 at 250 °C its H could return within a second, so its rate holds only if that H is carried off.", "Its reaction energy is that of a lower form of the product, to which no way was calculated."]}}, "other_reactions": [{"equation": "SiH₂(NEt₂)₂ → C₈H₂₁N₂Si* + H*, by C–H scission", "r²SCAN+rVV10": {"reaction_energy_eV": -0.99}}]}, "SiO₂": {"cell": "1.45 nm², 101 atoms before the gas, 1×1 k-points and 540 eV", "whole_molecule": {"held_by": "1 hydrogen bond between its N and the face's H", "shortest_distances_Å": {"its N to the face's H": 1.64}, "its_most_stretched_bond": "Si–N, by 3%", "bader_charge_of_the_bound_molecule_e": 0.12, "binding_energy_eV": {"r²SCAN+rVV10": -1.17, "rev-vdW-DF2": -1.11, "optB88-vdW": -1.46, "HSE06-D3(BJ)": -1.25, "ωB97M-V": -1.16, "spread": "0.35 eV (30%)"}, "vibrations": "calculated", "desorption": {"log10_prefactor_per_second_at_250_C": 19.6, "log10_rate_constant_per_second": {"r²SCAN+rVV10": [6.8, 9.2, 10.9], "rev-vdW-DF2": [7.4, 9.7, 11.3], "optB88-vdW": [3.2, 6.4, 8.5], "HSE06-D3(BJ)": [5.7, 8.4, 10.2], "ωB97M-V": [6.8, 9.3, 10.9], "spread": [4.2, 3.3, 2.8]}}}, "fastest_reaction_by_r²SCAN+rVV10_at_250_C": {"equation": "O–H* + SiH₂(NEt₂)₂ → O–SiH₂(NEt₂)* + HNEt₂", "doubts": ["Some of these results are doubtful; see the notes after them."], "sort": "exchange of its NEt₂ with the face's O–H", "lengths_at_its_top_Å": {"O–H, parting": 1.36, "H–N, forming": 1.03, "Si–O, forming": 2.29}, "reaction_energy_with_the_by_product_in_the_gas_eV": {"r²SCAN+rVV10": -0.92, "rev-vdW-DF2": -0.85, "optB88-vdW": -0.97, "HSE06-D3(BJ)": -0.94, "ωB97M-V": -0.92, "spread": "0.12 eV (13%)"}, "the_same_with_the_product_settled_to_a_lower_form_which_the_rates_do_not_use_eV": {"r²SCAN+rVV10": -1.19, "rev-vdW-DF2": -1.11, "optB88-vdW": -1.37, "HSE06-D3(BJ)": -1.25, "ωB97M-V": -1.25, "spread": "0.26 eV (22%)"}, "desorption_barrier_of_the_by_product_eV": {"r²SCAN+rVV10": 0.46, "rev-vdW-DF2": 0.42, "optB88-vdW": 0.7, "HSE06-D3(BJ)": 0.55, "ωB97M-V": 0.56, "spread": "0.28 eV (61%)"}, "vibrations": "calculated", "log10_prefactor_per_second_at_250_C": 11.1, "notes_on_the_results": {"doubts": ["An approximate top stands in for its transition state, so its rate is rough.", "Its top is a saddle that a separate search of ours found, and wasn't converged again here."]}}, "other_reactions": [{"equation": "O–H* + SiH₂(NEt₂)₂ → O–SiH(NEt₂)₂* + H₂", "r²SCAN+rVV10": {"reaction_energy_with_the_by_product_in_the_gas_eV": -1.98}}]}}, "inhibitor_on_the_clean_surfaces": {"Cu(111)": {"cell": "0.88 nm², 64 atoms before the gas, 4×4 k-points and 510 eV", "whole_molecule": {"held_by": "1 bond between its N and the face's Cu", "shortest_distances_Å": {"its N to the face's Cu": 2.21}, "bader_charge_of_the_bound_molecule_e": 0.06, "binding_energy_eV": {"r²SCAN+rVV10": -1.18, "rev-vdW-DF2": -0.86, "optB88-vdW": -0.96, "spread": "0.32 eV (27%)"}, "vibrations": "calculated", "desorption": {"log10_prefactor_per_second_at_250_C": 17.2, "log10_rate_constant_per_second": {"r²SCAN+rVV10": [4.3, 6.8, 8.4], "rev-vdW-DF2": [8.1, 9.8, 11.0], "optB88-vdW": [6.9, 8.9, 10.2], "spread": [3.8, 3.0, 2.6]}}}, "fastest_reaction_by_r²SCAN+rVV10_at_250_C": {"equation": "aniline → NHPh* + H*, by N–H scission", "doubts": ["Some of these results are doubtful; see the notes after them."], "sort": "scission of its N–H bond", "lengths_at_its_top_Å": {"N–H, parting": 1.62}, "bader_charge_of_the_gas's_atoms_at_its_end_e": -0.78, "reaction_energy_eV": {"r²SCAN+rVV10": -0.78, "rev-vdW-DF2": -0.26, "optB88-vdW": -0.29, "spread": "0.52 eV (67%)"}, "vibrations": "calculated", "log10_prefactor_per_second_at_250_C": 12.5, "notes_on_the_results": {"doubts": ["By r²SCAN+rVV10 at 250 °C its H could return within a second, so its rate holds only if that H is carried off.", "Its reaction energy is that of a lower form of the product, to which no way was calculated."]}}, "other_reactions": [{"equation": "aniline → C₆H₆N* + H*, by C–H scission", "r²SCAN+rVV10": {"reaction_energy_eV": -0.48}}]}, "SiO₂": {"cell": "1.45 nm², 101 atoms before the gas, 1×1 k-points and 540 eV", "whole_molecule": {"held_by": "1 hydrogen bond between its N and the face's H", "shortest_distances_Å": {"its N to the face's H": 1.73}, "bader_charge_of_the_bound_molecule_e": 0.11, "binding_energy_eV": {"r²SCAN+rVV10": -1.13, "rev-vdW-DF2": -1.03, "optB88-vdW": -1.3, "HSE06-D3(BJ)": -1.16, "ωB97M-V": -1.17, "spread": "0.27 eV (24%)"}, "vibrations": "calculated", "desorption": {"log10_prefactor_per_second_at_250_C": 17.4, "log10_rate_constant_per_second": {"r²SCAN+rVV10": [5.1, 7.5, 9.0], "rev-vdW-DF2": [6.3, 8.5, 9.9], "optB88-vdW": [3.1, 5.8, 7.7], "HSE06-D3(BJ)": [4.7, 7.2, 8.8], "ωB97M-V": [4.7, 7.1, 8.7], "spread": [3.2, 2.7, 2.2]}}}, "fastest_reaction_by_r²SCAN+rVV10_at_250_C": {"equation": "OH* + aniline → NHPh* + H₂O", "doubts": ["Some of these results are doubtful; see the notes after them."], "sort": "condensation of its N–H with the face's O–H group", "lengths_at_its_top_Å": {"N–H, parting": 1.34, "O–H, parting": 1.34, "Si–N, forming": 1.85, "H–O, forming": 1.18}, "desorption_barrier_of_the_by_product_eV": {"r²SCAN+rVV10": 0.5, "rev-vdW-DF2": 0.38, "optB88-vdW": 0.46, "HSE06-D3(BJ)": 0.39, "ωB97M-V": 0.47, "spread": "0.12 eV (24%)"}, "vibrations": "calculated", "log10_prefactor_per_second_at_250_C": 11.8, "notes_on_the_results": {"doubts": ["An approximate top stands in for its transition state, so its rate is rough.", "Its top is a saddle that a separate search of ours found, and wasn't converged again here."]}}, "other_reactions": [{"equation": "aniline → NHPh* + H*, by N–H scission, opening one of the face's Si–O bonds", "r²SCAN+rVV10": {"reaction_energy_eV": -0.46}, "notes_on_the_results": {"doubts": ["At 250 °C its product mostly falls back."]}}]}}, "inhibitor_layers": {"Cu(111)": {"form": "a layer of C₆H₆N from aniline, held by N–Cu bonds (aniline → C₆H₆N* + ½ H₂)", "height_Å": 6.4, "bonds_to_the_face": {"N–Cu": {"for_each_molecule": 2.0, "mean_Å": 2.04}}, "share_of_the_face_hidden_from_above": 1.0, "widest_opening_from_above_Å": 0.1, "widest_opening_with_one_missing_Å": 1.8, "energy_of_adding_the_first_eV": {"r²SCAN+rVV10": -0.46, "rev-vdW-DF2": -0.1, "optB88-vdW": -0.18, "spread": "0.36 eV (78%)"}, "loss_by_H₂O": {"equation": "C₆H₆N* + H₂O → aniline + OH*", "doubts": ["Some of these results are doubtful; see the notes after them."], "reaction_energy_with_the_by_product_in_the_gas_eV": {"r²SCAN+rVV10": 0.24, "rev-vdW-DF2": 0.18, "optB88-vdW": 0.34, "spread": "0.16 eV (67%)"}, "the_same_with_the_product_settled_to_a_lower_form_which_the_rates_do_not_use_eV": {"r²SCAN+rVV10": 0.1, "rev-vdW-DF2": 0.03, "optB88-vdW": 0.17, "spread": "0.14 eV (140%)"}, "vibrations": "calculated", "log10_rate_per_molecule_per_second": {"r²SCAN+rVV10": [0.7, 0.9, 1.0], "rev-vdW-DF2": [-0.9, -0.4, 0.0], "optB88-vdW": [-0.5, 0.0, 0.3], "spread": [1.6, 1.3, 1.0]}, "notes_on_the_results": {"doubts": ["The layer is crowded, in that its weakest molecule gains 0.6 eV less than a lone one in r²SCAN+rVV10. Any one molecule's loss can relieve that, so a fast loss may only thin the layer."]}}, "notes_on_the_results": {"doubts": ["At 200 °C, with the inhibitor at 100 Pa and what it gives off at 0.1 Pa, this layer's free energy is about 1.2 eV a cell above that of the clean face, by r²SCAN+rVV10 and a lone molecule's thermal terms. So it would fill only with more of the inhibitor, or less of that gas."]}}, "SiO₂": {"form": "a layer of C₆H₆N from aniline, held by N–Si bonds, in place of some of the face's OH (aniline + OH* → C₆H₆N* + H₂O)", "molecules_in_the_cell": 5, "molecules_per_nm2": 3.4, "height_Å": 3.9, "bonds_to_the_face": {"N–Si": {"mean_Å": 1.7}}, "hydrogen_bonds": {"the face's O–H to its N": {"for_each_molecule": 0.2, "mean_Å": 1.78}, "its N–H to the face's O": {"for_each_molecule": 0.2, "mean_Å": 2.17}}, "share_of_the_face_hidden_from_above": 0.81, "widest_opening_from_above_Å": 3.2, "widest_opening_with_one_missing_Å": 4.3, "energy_of_adding_the_first_eV": {"r²SCAN+rVV10": 0.11, "rev-vdW-DF2": 0.12, "optB88-vdW": -0.07, "HSE06-D3(BJ)": -0.05, "ωB97M-V": 0.0, "spread": "0.19 eV (173%)"}, "notes_on_the_results": {"doubts": ["By r²SCAN+rVV10 this form wouldn't be taken up in 100 s at 100 Pa and then stay for a second, between 100 and 300 °C, so the layer may not form.", "At 200 °C, with the inhibitor at 100 Pa and what it gives off at 0.1 Pa, this layer's free energy is about 0.4 eV a cell above that of a layer of 1 molecule, by r²SCAN+rVV10 and a lone molecule's thermal terms. So it would fill only with more of the inhibitor, or less of that gas."]}}}, "precursor_on_a_full_layer": {"Cu(111)": {"note": "These take the layer as given, though r²SCAN+rVV10 doesn't show it to stay at 350 °C.", "cell": "1.48 nm², with 212 atoms in the slab and its layer, 2×2 k-points and a cutoff of 510 eV", "not_searched": ["The products of scission of its Si–H bond didn't keep their bonds as DFT relaxed them."], "whole_molecule": {"held_by": "no bond or hydrogen bond, going by distances", "shortest_distances_Å": {"its H to an inhibitor's H": 2.18}, "height_of_its_Si_above_the_undisturbed_layer's_highest_heavy_atom_Å": 3.9, "bader_charge_of_the_bound_molecule_e": 0.0, "binding_energy_eV": {"r²SCAN+rVV10": -0.53, "rev-vdW-DF2": -0.5, "optB88-vdW": -0.76, "spread": "0.26 eV (49%)"}, "vibrations": "estimated", "desorption": {"log10_rate_constant_per_second": {"r²SCAN+rVV10": ["at once", "at once", "at once"], "rev-vdW-DF2": ["at once", "at once", "at once"], "optB88-vdW": [11.1, 12.6, "at once"]}}}, "other_reactions": [{"equation": "[C₆H₆N]* + SiH₂(NEt₂)₂ → NEt₂* + [C₆H₆N]SiH₂(NEt₂), where the inhibitor's group is in square brackets", "doubts": ["Its way in between the inhibitors wasn't followed all the way from the gas, and may have a higher point.", "Some of these results are doubtful; see the notes after them."], "notes_on_the_results": {"doubts": ["Its saddle wasn't followed down to the reactants and the products.", "The surface without what leaves was built afresh from the undisturbed layer, which gave a lower form than the search's own. No path to that form was searched.", "The search drew one of the face's own Cu atoms 6.6 Å up, and the energies include that. No barrier to that was calculated.", "The search drew one of the face's own Cu atoms 7.4 Å up in the products, and the energies include that. No barrier to that was calculated."]}}]}, "SiO₂": "It wasn't calculated, since this layer isn't shown to stay at any of these temperatures, by any of the methods."}, "precursor_on_a_layer_with_one_molecule_missing": {"Cu(111)": {"note": "These take the layer as given, though r²SCAN+rVV10 doesn't show it to stay at 350 °C.", "cell": "1.48 nm², with 199 atoms in the slab and its layer, 2×2 k-points and a cutoff of 510 eV", "not_searched": ["The products of scission of its Si–H bond didn't keep their bonds as DFT relaxed them."], "whole_molecule": {"held_by": "no bond or hydrogen bond, going by distances", "shortest_distances_Å": {"its Si to an inhibitor's H": 2.89}, "height_of_its_Si_above_the_undisturbed_layer's_highest_heavy_atom_Å": 2.3, "bader_charge_of_the_bound_molecule_e": 0.01, "binding_energy_eV": {"r²SCAN+rVV10": -0.58, "rev-vdW-DF2": -0.54, "optB88-vdW": -0.8, "spread": "0.26 eV (45%)"}, "vibrations": "estimated", "desorption": {"log10_rate_constant_per_second": {"r²SCAN+rVV10": ["at once", "at once", "at once"], "rev-vdW-DF2": ["at once", "at once", "at once"], "optB88-vdW": [10.7, 12.3, "at once"]}}}, "fastest_reaction_by_r²SCAN+rVV10_at_250_C": {"equation": "SiH₂(NEt₂)₂ → C₈H₂₁N₂Si* + H*, by C–H scission", "doubts": ["Some of these results are doubtful; see the notes after them."], "sort": "scission of one of its C–H bonds", "lengths_at_its_top_Å": {"C–H, parting": 1.81}, "reaction_energy_eV": {"r²SCAN+rVV10": 1.11, "rev-vdW-DF2": 1.5, "optB88-vdW": 1.23, "spread": "0.39 eV (35%)"}, "vibrations": "estimated", "log10_prefactor_per_second_at_250_C": 10.1, "notes_on_the_results": {"doubts": ["By r²SCAN+rVV10 at 250 °C its H could return within a second, so its rate holds only if that H is carried off."]}}, "other_reactions": [{"equation": "[C₆H₅N]H* + SiH₂(NEt₂)₂ → [C₆H₅N]SiH₂(NEt₂)* + HNEt₂, where the inhibitor's group is in square brackets", "doubts": ["Its way in between the inhibitors wasn't followed all the way from the gas, and may have a higher point."], "r²SCAN+rVV10": {"reaction_energy_with_the_by_product_in_the_gas_eV": 1.34}}]}, "SiO₂": "It wasn't calculated, since this layer isn't shown to stay at any of these temperatures, by any of the methods."}, "comparison": {"about": "These are calculated steps on ideal slabs, and no forecast of whether or where a film grows, even where the methods agree. A rule that we built on such steps called 22 of 50 published cases of selective deposition rightly (44%), where always saying “no selectivity” gets 25. What follows comes from the same states as the rates above. The precursor's uptake is how often an empty site gains it for at least a second. Where the bound molecule stays that long, every collision is assumed to count, less any that a calculated saddle before that state turns back. Otherwise it's the collisions times the chance of its likeliest reaction that leaves its central atom there. It has a range where a product can fall back or carry that atom off, or where the whole molecule, if it ignored its neighbours, would fill most sites but leaves within a second, as the further step that uses that state up takes a second or no time. Where r²SCAN+rVV10 has a by-product leave within that second, its calculated exit is the further step, and gives no range. By our own criterion the inhibitor stays where a lone molecule takes the layer's form within 100 s at 100 Pa, and then can't return to the gas within a second. A form that loses an H to a metal, or an acidic one to a bare metallic nitride's N or a metal's adsorbed O (whose hop to the metal is assumed), stays instead unless it's over 0.2 eV uphill in free energy, with that H adsorbed or gone as H₂ at 0.1 Pa, and always where we lack the H's energy. The layer is then taken to be complete, unless heat removes one of its molecules, or takes one over the top of a scission on a metal (other than a β hydrogen's), within a second, which may only thin it, and the precursor then has no rate. Nor has it where a form that wouldn't last crosses such a top, or loses one of two fragments other than H, sooner than it returns to the gas. Otherwise, where no form stays the surface is taken to be clean, though a few molecules may still break there, and where only another form does, whose layer wasn't calculated, the precursor has no rate. A layer is full by our own cut-off on what a further molecule gains, and a missing molecule's site is as it was before the inhibitor came. Further bonds, cross-links and reactions of a molecule's leftover ligands are left out, and only a few sorts of loss were searched. A form that has given off a by-product is assumed not to return, though on a hydroxylated oxide it might, by taking a neighbouring OH's proton.", "the_inhibitor's_fate": {"Cu(111)": {"note": "These leave out its decomposition, which has no calculated rate.", "r²SCAN+rVV10": ["stays but may not fill its layer", "stays only if its by-product can't return", "doesn't stay"], "rev-vdW-DF2": ["doesn't stay", "doesn't stay", "doesn't stay"], "optB88-vdW": ["doesn't stay", "doesn't stay", "doesn't stay"]}, "SiO₂": {"r²SCAN+rVV10": ["reacts too slowly to stay", "reacts too slowly to stay", "reacts too slowly to stay"], "rev-vdW-DF2": ["reacts too slowly to stay", "reacts too slowly to stay", "reacts too slowly to stay"], "optB88-vdW": ["reacts too slowly to stay", "reacts too slowly to stay", "reacts too slowly to stay"], "HSE06-D3(BJ)": ["reacts too slowly to stay", "reacts too slowly to stay", "reacts too slowly to stay"], "ωB97M-V": ["reacts too slowly to stay", "reacts too slowly to stay", "reacts too slowly to stay"]}}, "log10_of_the_precursor's_uptake_on_Cu(111)_over_that_on_SiO₂": {"without the inhibitor": {"r²SCAN+rVV10": [0.0, 0.3, 1.4], "rev-vdW-DF2": [0.0, 0.7, 1.9], "optB88-vdW": [0.0, 0.0, 0.2], "spread": [0.0, 0.7, 1.7]}}, "at_250_C": {"the inhibitor": "By r²SCAN+rVV10, on Cu(111) the inhibitor stays only if its by-product can't return, and on SiO₂ it reacts too slowly to stay. On Cu(111) the layer's form lasts only if the H that it loses is carried off. On Cu(111) H₂O removes a better-held molecule of the layer in about 10^-1 s (C₆H₆N* + H₂O → aniline + OH*, +0.2 eV), which may only thin it, as it's crowded. What that leaves can differ from the calculated gap. On Cu(111) the full layer's free energy is about 1.7 eV a cell above that of the clean face, with its by-product at 0.1 Pa, so it may not fill. On Cu(111) no rate is given for the layer's loss by heat. On SiO₂ the inhibitor would react in about 10^4.9 s, so a longer dose or a slightly lower barrier would leave some of it. On SiO₂ the inhibitor's own barrier is rough, as its top is no saddle. By rev-vdW-DF2 and optB88-vdW, on Cu(111) it doesn't stay.", "without the inhibitor": "By r²SCAN+rVV10, on Cu(111) the precursor is taken up by reacting (SiH₂(NEt₂)₂ → SiH(NEt₂)₂* + H*), at about 10^4 s⁻¹. On Cu(111) that holds only if the H that it loses doesn't return. On SiO₂ the precursor is taken up by reacting (O–H* + SiH₂(NEt₂)₂ → O–SiH₂(NEt₂)* + HNEt₂), at very roughly 10^4 s⁻¹. On SiO₂ the top is approximate, so the rate is rough. On SiO₂ part of that reaction's way has no calculated top, so the rate may be too high. Its calculated uptake is within tenfold on the two by all 3 methods. It's over 1 s⁻¹ on both by all 3 methods."}}, "run_times": {"about": "Measured hours of all the calculations that this pair draws on, most of which other records share. A card is a GPU.", "programs": ["dft", "dft", "PET-MAD-S 1.6.0", "dft-python", "simple-dftd3 1.7"], "r²SCAN+rVV10": {"core_hours": 1662.72}, "rev-vdW-DF2": {"core_hours": 313.22}, "optB88-vdW": {"core_hours": 230.73}, "HSE06-D3(BJ)": {"core_hours": 5.04, "card_hours": 0.15}, "ωB97M-V": {"core_hours": 11.81, "card_hours": 0.28}, "searches, and other runs": {"core_hours": 670.74, "card_hours": 0.25}}}